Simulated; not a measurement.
{"formula": "Ba2CePaS6", "space_group": "P2_1/c", "property": "orbital make-up of the electronic states", "method": {"name": "r²SCAN+rVV10, with Löwdin's projections of the states", "program": "our DFT code", "known_error": "In our tests on 61 crystals, our DFT code and VASP agreed within 0.05 eV on a centre and 1 point on a share nine times in ten, but another choice of orbitals often changes a share by 10 to 60% of itself, and typically moves a centre by 0.1 eV, or by 0.3 for an early metal's d and 0.7 for a metal's p."}, "notes": ["Our DFT code projects the states on free atoms' orbitals, made orthogonal by Löwdin's method, and our own script averages over energy, so counts and shares are approximate.", "A shell's centre is the mean energy of the middle 80% of its filled states, over all its element's atoms, and its marks are the means around their 10% and 90% points. Its count includes its share of the bonds, so a formally empty shell has one too.", "Energies are from the valence-band top, and states are counted down to −12 eV, or −17 for Ba 5p, Ce 5d, Pa 6d and S 3p. A shell may have gaps between its marks, so its centre is a mean and needn't be a level. Weight in a distant band can pull a mark far out, and the centre too.", "In reality the 5f states of Pa are much changed by spin–orbit coupling and by correlation, which are left out, so their figures are only a rough guide.", "The shares of the highest filled and the lowest empty state are means over any states that are degenerate with them. Those within 0.3 eV can differ, since a flatter band nearby can outweigh that state.", "The rest of the states lies in shells that aren't named, such as most elements' outer s, or in no orbital, as between the atoms. Most metals' empty p shells aren't projected on, so their neighbours' counts and shares take in part of that weight.", "The empty d shell of Ba is projected on for the shares, and not for the counts.", "The d shells of Ba, Ce and Pa are wide enough to take in part of the neighbours' states, so their weight in the filled states can be too high.", "These states are calculated without spin–orbit coupling, which would split Ba 5p and Ce 4f, and could mix or swap the make-up of the band edges.", "The remaining notes are on the crystal's structure and ground state.", "Few compounds of Pa have been made, so a missing competing phase is likelier than usual.", "r²SCAN leaves the 4f electron of trivalent Ce at the Fermi level, which can make an insulator a metal. A partly filled 4f shell has several states in r²SCAN, and a calculation can end in one that is up to 0.1 eV per atom above the lowest.", "The ground state's two gaps alone don't show whether spin–orbit coupling has inverted the bands.", "Beside the open 4f shell of trivalent Ce, Eu or Yb, the gap in r²SCAN+rVV10 usually opens at the 4f levels, and was 4 to 8 times too narrow in our tests on five oxides.", "With spin–orbit coupling a gap in r²SCAN+rVV10 is usually too narrow, unless the bands are inverted, so it needn't be nearer the real one than the gap without.", "r²SCAN+rVV10 can choose the wrong magnetic order, or give one to a crystal that really has none."], "caution": "The crystal's structure or ground state is in some doubt; see the notes after the results.", "structure": {"cell": {"a": 7.24, "b": 7.593, "c": 12.701, "beta": 124.72}, "sites": [["Ba", "4e", 0.2691, 0.0671, 0.7496], ["Ce", "2a", 0, 0, 0], ["Pa", "2d", 0.5, 0, 0.5], ["S", "4e", 0.1609, 0.0279, 0.2586], ["S", "4e", 0.2548, 0.6908, 0.0494], ["S", "4e", 0.3651, 0.2089, 0.0526]], "relaxed_in": "r²SCAN+rVV10", "starting_structure": "a calculated one from the Alexandria database"}, "values": {"filled_shells": {"Ba 5p": {"electrons_per_atom": 6.0, "centre_eV": -13.65, "lower_mark_eV": -14.1, "upper_mark_eV": -12.5}, "Ce 5d": {"electrons_per_atom": 1.8, "centre_eV": null, "lower_mark_eV": null, "upper_mark_eV": -2.7}, "Ce 4f": {"electrons_per_atom": 1.2, "centre_eV": -0.32, "lower_mark_eV": -2.7, "upper_mark_eV": 0.0}, "Pa 6d": {"electrons_per_atom": 2.8, "centre_eV": null, "lower_mark_eV": null, "upper_mark_eV": -3.4}, "Pa 5f": {"electrons_per_atom": 1.6, "centre_eV": -2.79, "lower_mark_eV": -3.4, "upper_mark_eV": -2.4}, "S 3p": {"electrons_per_atom": 4.8, "centre_eV": -3.2, "lower_mark_eV": -4.4, "upper_mark_eV": -2.2}}, "shares_within_0.3_eV_of_the_valence_band_top_percent": {"Ce 4f": 99}, "shares_within_0.3_eV_of_the_conduction_band_bottom_percent": {"Pa 5f": 88, "Ce 5d": 4, "S 3p": 2, "Ce 4f": 2, "Ba 5d": 2, "the rest": 1}, "shares_of_the_highest_filled_state_percent": {"Ce 4f": 99}, "shares_of_the_lowest_empty_state_percent": {"Pa 5f": 96, "Ba 5d": 3, "Ce 5d": 1, "the rest": 1}, "other_spins_edge_below_the_valence_band_top_eV": 1.92, "other_spins_edge_above_the_conduction_band_bottom_eV": 0.01, "top_and_bottom_have_opposite_spins": true}, "ground_state": {"method": "r²SCAN+rVV10", "program": "our DFT code", "energy_above_hull_meV_per_atom": 0, "magnetic_order": "ferromagnetic", "kind_of_order_is_decided_in_this_method": false}, "notes_on_the_results": {"notes": ["Part of Ce 5d lies far down, among the s bands, which pull its lower mark down to −12.9 eV, and can pull its centre too, which comes out at −4.87 eV, so neither is given as a value.", "Part of Pa 6d lies far down, among the s bands, which pull its lower mark down to −13.2 eV, and can pull its centre too, which comes out at −5.71 eV, so neither is given as a value.", "The highest energy at which Ba 5p holds most of the states is −13.58 eV, and the next band begins 0.10 eV above that.", "The remaining notes are on the crystal's structure and ground state.", "The magnetic order is undecided, since the lowest states are too close to rank with confidence. The spins lie 7.2 Å or more apart and hardly couple, so they would be paramagnetic at all but the lowest temperatures."]}, "run_times": {"this_property": ["Our DFT code, r²SCAN+rVV10 single point with density of states, 2 runs (20 atoms, 48 k-points, 384-point k-mesh for the density of states, spin-polarised): 3.3 to 6.3 min each on 16 vCPUs.", "Of these, the runs added for the analysis of the shells (methods run: r²SCAN+rVV10) used 53 vCPU-minutes.", "Of these, the runs added for the analysis of the band edges (methods run: r²SCAN+rVV10) used 1.7 vCPU-hours.", "A calculation may also rest on runs that weren't added for it."]}}